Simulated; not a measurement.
{"formula": "PbS", "space_group": "P6_3/m", "property": "band gap", "method": {"name": "HSE06, without phonons or spin–orbit coupling, but for the values that name the coupling", "program": "dft", "known_error": "In our tests on 56 compounds of Tl, Pb or Bi, HSE06 without spin–orbit coupling missed the measured gap by 0.5 eV on average, and was usually too wide."}, "notes": ["HSE06's band edges were sought on its k-mesh, at points where the ground state's bands lie at or near their edges, and where its own levels pointed to a narrower gap. So a place that symmetry doesn't fix is usually taken from those bands, and is only rough.", "The change that spin–orbit coupling makes to the gap is from HSE06 made self-consistent with it.", "In our tests on 16 gaps under 4 eV, HSE06 with the coupling was 0.2 eV narrower than measured on average, and it can be 1 eV narrower in an ionic crystal.", "Coordinates of k are in the reciprocal axes of the conventional cell."], "caution": "The crystal's structure or ground state is in some doubt; see the notes after the results.", "structure": {"cell": {"a": 8.304, "c": 5.896}, "sites": [["Pb", "6h", 0.075, 0.377, 0.25], ["S", "6h", 0.3422, 0.2625, 0.25]], "relaxed_in": "r²SCAN+rVV10", "starting_structure": "a calculated one from the Alexandria database"}, "values": {"band_gap_eV": 1.97, "gap_type": "indirect", "valence_top_at": "A", "conduction_bottom_at": "near k = (0.24, 0.13, 0.05)", "least_direct_gap_eV": 2.26, "least_direct_gap_at": "near k = (0.2, 0.11, 0)", "band_gap_with_spin_orbit_eV": 1.54, "least_direct_gap_with_spin_orbit_eV": 1.62}, "measured": ["Measured on PbS (NaCl type, Fm-3m): band gap 0.42 eV.", "Measured on PbS (Fm-3m): band gap 0.41 eV (direct).", "Measured on PbS (NaCl type, Fm-3m): band gap 0.42 eV (300 K, direct).", "Measured on PbS (rocksalt, Fm-3m): smallest direct gap 0.41 eV (300 K).", "Measured on PbS (rocksalt, Fm-3m): smallest direct gap 0.41 eV (300 K, direct)."], "ground_state": {"method": "r²SCAN+rVV10", "program": "dft", "energy_above_hull_meV_per_atom": 131, "band_gap_eV": 1.65, "band_gap_with_spin_orbit_eV": 1.27, "magnetic_order": "none"}, "notes_on_the_results": {"notes": ["The remaining notes are on the crystal's structure and ground state.", "The crystal's relaxation moved far from the starting structure.", "The crystal lies 131 meV per atom above another structure of this formula, a measured one (COD 9013402) in space group Fm-3m."]}, "run_times": {"this_property": ["HSE06 single point with band energies, 2 runs (12 atoms): 16 s (12 k-points, bands at 5 k-points) and 27 s (36 k-points, bands at 6 k-points) on 16 vCPUs (AMD EPYC).", "HSE06+SOC single point with band energies (12 atoms, 12 k-points, bands at 5 k-points): 1.9 min on 16 vCPUs (AMD EPYC).", "Together these used 42 vCPU-minutes."]}}